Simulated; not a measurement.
{"formula": "CsUCl6", "space_group": "R-3m", "property": "band gap", "method": {"name": "HSE06, without phonons or spin–orbit coupling", "program": "dft", "known_error": "We have no test on such magnets, and in our tests on four magnetic dioxides of actinides HSE06 missed the measured gap by 0.3 eV on average."}, "notes": ["Whether the gap is direct is judged in the zone of the magnetic cell, which is twice as large as the crystal's primitive cell and folds its bands.", "Spin–orbit coupling, which is left out, splits a partly filled f shell, and may change this gap markedly.", "The remaining notes are on the crystal's structure and ground state.", "The ground state's moments on uranium are the spins alone, without the orbital moments that spin–orbit coupling brings. The real moments on uranium, and their order, may be quite different, or they may vanish.", "r²SCAN+U can choose the wrong magnetic order, or give one to a crystal that really has none."], "caution": "The crystal's structure or ground state is in some doubt; see the notes after the results.", "structure": {"cell": {"a": 7.138, "c": 19.607}, "sites": [["Cs", "3a", 0, 0, 0], ["U", "3b", 0, 0, 0.5], ["Cl", "18h", 0.1664, 0.8336, 0.4248]], "relaxed_in": "r²SCAN+U (U = 1 eV on uranium)", "starting_structure": "a calculated one from the Open Quantum Materials Database"}, "values": {"band_gap_eV": 3.7, "gap_type": "direct", "least_direct_gap_eV": 3.7, "band_gap_with_spin_orbit_eV": null, "sizes_of_the_largest_moments_within_atomic_spheres_μB": {"U": 1.06}}, "ground_state": {"method": "r²SCAN+U", "program": "dft", "energy_above_hull_meV_per_atom": 22, "band_gap_eV": 2.46, "band_gap_with_spin_orbit_eV": 2.16, "magnetic_order": "antiferromagnetic"}, "notes_on_the_results": {"notes": ["HSE06 with spin–orbit coupling isn't set up here for magnets. The change that the coupling makes in r²SCAN+U would leave a gap of 3.40 eV, but what it does to this partly filled shell there needn't hold in HSE06.", "The remaining notes are on the crystal's structure and ground state.", "The crystal lies 22 meV per atom above another structure of this formula, one from Alexandria in space group R-3m too but with its atoms arranged differently.", "The spins lie 7.1 Å or more apart and hardly couple, so they would be paramagnetic at all but the lowest temperatures."]}, "run_times": {"this_property": ["HSE06 single point with band energies (16 atoms, 15 k-points, bands at 7 k-points, spin-polarised): 11 min on 16 vCPUs (Intel Xeon).", "HSE06 single point with band energies (16 atoms, 15 k-points, bands at 7 k-points, spin-polarised): 5.6 min on 32 vCPUs (Intel Xeon).", "PBEsol+U single point, 2 runs (16 atoms, 4 k-points, spin-polarised): 11 s each on 4 vCPUs (Intel Xeon).", "PBEsol+U search for the lowest filling of the orbitals (16 atoms, 4 k-points, spin-polarised, light settings): 39 s on 4 vCPUs (Intel Xeon).", "Together these used 6.0 vCPU-hours."]}}